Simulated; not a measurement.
{"formula": "Ba6NiAgAu2", "space_group": "R3", "property": "Mössbauer parameters", "of": {"nucleus": "197Au"}, "method": {"name": "r²SCAN", "program": "dft", "known_error": "Those of linear gold(I) were 11 to 38% too small, and those of square-planar gold(III) up to 1.9 mm/s off, most of all where the measured one is near zero."}, "notes": ["Spin–orbit coupling is left out, which can move the gradients at and beside Au. In our tests it moved some heavy elements' by next to nothing, and Bi's in Bi₂Se₃ by over half.", "The line was fitted to shifts from −1.47 to +2.45 mm/s, so one outside that range may be further off."], "values": {"sites": {"Au1": {"isomer_shift_mm_per_s": null, "quadrupole_splitting_mm_per_s": -0.04, "Vzz_1e21_V_per_m2": -0.35, "asymmetry": 0, "Vzz_axis": "along c"}, "Au2": {"isomer_shift_mm_per_s": null, "quadrupole_splitting_mm_per_s": -0.32, "Vzz_1e21_V_per_m2": -3.06, "asymmetry": 0, "Vzz_axis": "along c"}}}, "structure": {"cell": {"a": 8.082, "c": 22.736}, "sites": [["Ba", "9b", -0.0006, 0.3183, 0], ["Ba", "9b", 0.0236, 0.6715, 0.8265], ["Ni", "3a", 0, 0, 0.0782], ["Ag", "3a", 0, 0, 0.5795], ["Au", "3a", 0, 0, 0.2533], ["Au", "3a", 0, 0, 0.7454]], "relaxed_in": "r²SCAN", "starting_structure": "a calculated one from the Alexandria database"}, "ground_state": {"method": "r²SCAN", "program": "dft", "energy_above_hull_meV_per_atom": 76, "magnetic_order": "none"}, "notes_on_the_results": {"notes": ["The parameters are for atoms at rest. Velocities are for the γ ray of 77.3 keV. The splitting has the sign of eQVzz, for the ground level's tabulated quadrupole moment Q of +547 mb (Stone, IAEA, INDC(NDS)-0833, 2021). A site's number counts its element's sites in the structure's order.", "At Au1 the isomer shift comes out as +8.67 mm/s.", "At Au2 the isomer shift comes out as +8.63 mm/s.", "By Löwdin's projections in the DFT code, Au1's d orbitals hold 9.71 electrons, and dxy + dx²−y² − (dxz + dyz)/2 − dz² is +0.01, with z along the axis of Vzz; Au2's d orbitals hold 9.71 electrons, and dxy + dx²−y² − (dxz + dyz)/2 − dz² is −0.01, with z along the axis of Vzz. These counts move charge from anions to cations, so they compare only between sites with like neighbours, and to about 0.03 electron. A positive imbalance makes Vzz more positive, but uneven p orbitals, which aren't counted, often outweigh it.", "The isomer shift is against a source in Pt, from the density at the nucleus by a straight line that is fitted to the measured shifts of 12 sites. It misses those by nearly a fifth of their range, so the shift isn't given as a value."]}, "run_times": {"this_property": ["r²SCAN single point with electric field gradients (10 atoms, 10×10×10 k-mesh): 2.1 min on 16 vCPUs (Intel Xeon).", "r²SCAN single point with electric field gradients on a coarser k-mesh as a check (10 atoms, 448 k-points): 80 s on 4 vCPUs (Intel Xeon).", "r²SCAN single point (10 atoms, 6×6×6 k-mesh): 32 s on 16 vCPUs (AMD EPYC).", "Together these used 48 vCPU-minutes."]}}